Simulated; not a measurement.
{"formula": "ZrTiAl", "space_group": "Cmcm", "property": "relaxed structure and formation energy", "method": {"name": "r²SCAN", "program": "dft", "known_error": "On alloys and other crystals with few anions or none in our tests, it missed measured formation enthalpies by 0.05 eV per atom and volumes by 1.5% on average. Its competing phases and elements may have used any of our builds. Put on one zero, their energies agreed within 0.13 meV per atom in nine of ten, but about one magnetic run in fifty ended in another state."}, "notes": ["A learned potential took the relaxation's first steps, and DFT finished it. No distortion of lower symmetry was looked for, except any that an order of spins or orbitals brings, so the crystal may be unstable against one.", "The hull is built from a list of measured and predicted phases of these elements, in the same method. Most of those were relaxed by a learned potential and then loosely by DFT, which in a few left the potential's cell as it was.", "In our tests the cohesive energies of 22 transition metals missed by 0.4 eV per atom on average, and a compound carries its elements' errors in proportion.", "The states at the Fermi level are averaged over about 0.1 eV.", "The formation energy is relative to ω-Zr (lower in r²SCAN than its usual form), ω-Ti (lower in r²SCAN than its usual form) and fcc Al."], "caution": "Some of these results are doubtful; see the notes after them.", "structure": {"cell": {"a": 3.174, "b": 14.792, "c": 4.766}, "sites": [["Zr", "4c", 0, 0.0686, 0.25], ["Ti", "4c", 0, 0.7344, 0.25], ["Al", "4c", 0, 0.3874, 0.25]], "relaxed_in": "r²SCAN", "before_relaxation": {"source": "a calculated one from the Alexandria database", "space_group": "Cmcm", "cell": {"a": 3.141, "b": 14.859, "c": 4.804}, "sites": [["Zr", "4c", 0, 0.0675, 0.25], ["Ti", "4c", 0, 0.7325, 0.25], ["Al", "4c", 0, 0.3863, 0.25]]}}, "values": {"formation_energy_eV_per_atom": -0.355, "energy_above_hull_meV_per_atom": 43, "cohesive_energy_eV_per_atom": 5.01, "band_gap_eV": 0.0, "states_at_fermi_level_per_eV_per_atom": 0.61, "unenhanced_sommerfeld_coefficient_mJ_per_K2_per_mol_of_atoms": 1.43, "density_g_per_cm3": 4.93, "volume_Å3_per_atom": 18.65, "magnetic_order": "antiferromagnetic", "kind_of_order_is_decided_in_this_method": true, "net_moment_μB_per_formula_unit": 0.0, "dimensions_of_bonding": 3, "is_polar": false, "nearest_neighbours_Å": {"Ti–Al": 2.76, "Zr–Ti": 2.92}, "neighbours": {"Zr": "2 Ti at 2.92 Å, 6 Al (4 at 2.94 and 2 at 3.12 Å) and 4 Zr (2 at 3.13 and 2 at 3.17 Å) [anticuboctahedron]", "Ti": "4 Al (2 at 2.76 and 2 at 2.99 Å), 6 Ti (4 at 2.90 and 2 at 3.17 Å) and 2 Zr at 2.92 Å [anticuboctahedron]", "Al": "4 Ti (2 at 2.76 and 2 at 2.99 Å), 6 Zr (4 at 2.94 and 2 at 3.12 Å) and 2 Al at 3.17 Å [anticuboctahedron]"}, "lowest_mixture_of_other_formulas": [{"formula": "Zr4Al3", "space_group": "P6/mmm", "share_of_atoms": 0.467, "formation_energy_eV_per_atom": -0.512, "structure_is_from": "the Materials Project"}, {"formula": "Ti3Al", "space_group": "P6_3/mmc", "share_of_atoms": 0.444, "formation_energy_eV_per_atom": -0.296, "structure_is_from": "the Materials Project"}, {"formula": "Zr3Al", "space_group": "Pm-3m", "share_of_atoms": 0.089, "formation_energy_eV_per_atom": -0.309, "structure_is_from": "the Materials Project"}], "energy_above_that_mixture_meV_per_atom": 43}, "notes_on_the_results": {"notes": ["Another structure of this formula, one from Alexandria in space group P6_3/mmc, lies 8 meV per atom below the crystal. That structure has a formation energy of −0.363 eV per atom and 18.6 Å³ per atom, and is listed with 6 atoms in its primitive cell. On its own mesh of k-points, that structure's gap is zero in r²SCAN.", "Only some starts reach its moments, and DFT often gives such a metal moments that the real one lacks, so this one's may not be real.", "In its magnetic order, a distortion strains the crystal by up to 0.3%, which is averaged out in the structure that is given."]}, "run_times": {"relaxation_and_ground_state": ["The learned potential PET-MAD, first guess at the structure, which DFT may not use (6 atoms): 18 s on 4 vCPUs (AMD EPYC).", "r²SCAN single point, 9 runs (6 atoms): from 7 s (400 k-points, light settings) to 24 s (400 k-points, spin-polarised, light settings) on 4 vCPUs, summing to 1.8 min.", "r²SCAN single point, 7 runs (12 atoms, spin-polarised): from 9 s (200 k-points, light settings) to 30 s (486 k-points) on 16 vCPUs (AMD EPYC), summing to 97 s.", "r²SCAN relaxation, 2 runs (6 atoms, 360 k-points, 5 steps): 13 to 16 s each on 4 vCPUs (AMD EPYC).", "r²SCAN relaxation (12 atoms, 192 k-points, spin-polarised, 5 steps): 22 s on 16 vCPUs (AMD EPYC).", "r²SCAN single point with band energies (12 atoms, 486 k-points, bands at 484 k-points, spin-polarised): 58 s on 16 vCPUs (AMD EPYC).", "Together these used 58 vCPU-minutes."]}}